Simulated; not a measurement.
{"material": "amorphous Si₀.₉Al₀.₁O₁.₄₂N₀.₃₅ on GaN", "family": "amorphous insulators on GaN and silicon carbide", "design": {"channel": "GaN", "host": "Si", "guest": "Al", "share": 0.1, "nitrogen": 0.2}, "what": "one periodic stack of amorphous Si₀.₉Al₀.₁O₁.₄₂N₀.₃₅ and GaN(0001), with two interfaces", "formula": "Al5Ga120H18N139O76Si44", "method": "Quenched from the melt with the learned potential PET-MAD, and partly relaxed in r²SCAN with the channel's inner planes held. The barriers use this stack's line-up, HSE06 edges for the channel, and dielectric-dependent PBE0 edges for the vibrating glass. The channel is two mirrored halves, whose backs are capped with hydrogen and face each other across a gap.", "check_against_measurements": {"summary": "Barriers for holes were compared with 18 photoemission values from three groups, mostly of simple oxides on GaN. A change of insulator within one group's values was 0.63 eV off, against 1.03 eV for predicting no change, but among the metal oxides alone it was hardly better than predicting no change. Barriers for electrons failed the same check (1.6 eV off, no better than no change), and oxynitrides, the interface's own dipole and the other properties are unchecked.", "properties": {"barrier for holes": {"bar": "missed, with an error in a change of 0.63 eV, where 0.5 was allowed and predicting no change gives 1.03", "least_change_taken_as_resolved": "0.65 eV"}}, "failed": {"barrier for electrons": "an error in a change of 1.63 eV, against a bar of 0.50 and 1.60 for predicting no change"}}, "known_limit": "Against 12 measured cases on GaN and SiC, ten of this method's conduction edges were within about 0.8 eV, as often high as low. MgO's was about 3 eV too low, and that of an oxide of Al and Ti 1.5 eV too high. So a change in the barrier for electrons between insulators was no better than predicting none.", "caveats": ["By our own rule, a cell is partly crystallised if its cations' strongest Bragg peak is over half a perfect crystal's. Glassy ones have 0.15 to 0.4 of it, and some lie between.", "The hybrid's gaps of these glasses can miss those of real films by about 2 eV either way. Silica's is 9.9 eV against a measured 8.9 (Afanas'ev and Stesmans, 2000), and MgO's barriers on GaN are 2.3 eV for holes and 0.1 for electrons, against a measured 1.2 and 2.8 (Supardan and colleagues, 2019)."], "against_photoemission": "This very pair wasn't compared. In the check's SiO₂ on GaN, the barrier for holes is within 0.1 eV of the median of 2 series of measurements (whose values span 1.2 eV). Nitrogen moves the valence edge, and this design may miss by another amount.", "quench_ps": 13.8, "partly_crystallised": false, "strongest_bragg_peak_of_the_cations": 0.151, "barriers_ev": {"electrons": null, "holes": null}, "r2scan_gap_at_one_k_point_ev": 0.047, "largest_force_left_ev_angstrom": 0.074, "structure_from_learned_potential": {"lattice_angstrom": [[9.567, 5.524, 0.0], [-9.567, 5.524, 0.0], [0.0, 0.0, 48.878]], "sites_fractional": [["Ga", 0.0023, 0.5052, 0.5711], ["Ga", 0.172, 0.8369, 0.5734], ["Ga", 0.0072, 0.0192, 0.5738], ["Ga", 0.155, 0.317, 0.5737], ["Ga", 0.3399, 0.6656, 0.5731], ["Ga", 0.3373, 0.1696, 0.5701], ["Ga", 0.498, 0.5044, 0.5772], ["Ga", 0.6686, 0.8453, 0.5731], ["Ga", 0.5049, 0.0002, 0.5679], ["Ga", 0.6713, 0.3453, 0.5732], ["Ga", 0.8337, 0.6727, 0.5727], ["Ga", 0.8294, 0.1712, 0.5769], ["N", 0.175, 0.6715, 0.5608], ["N", 0.3377, 0.0006, 0.5601], ["N", 0.1727, 0.1681, 0.5576], ["N", 0.3265, 0.4889, 0.5628], ["N", 0.4991, 0.8339, 0.5585], ["N", 0.5047, 0.3429, 0.5621], ["N", 0.6607, 0.6716, 0.5618], ["N", 0.84, 0.0107, 0.5604], ["N", 0.6669, 0.1743, 0.562], ["N", 0.8333, 0.5064, 0.5589], ["N", 0.005, 0.8439, 0.5632], ["N", 0.9995, 0.3346, 0.5607], ["Ga", 0.1682, 0.6672, 0.5205], ["Ga", 0.3329, 0.9994, 0.5196], ["Ga", 0.1663, 0.1668, 0.5191], ["Ga", 0.3323, 0.4972, 0.5215], ["Ga", 0.4999, 0.8322, 0.5192], ["Ga", 0.5015, 0.336, 0.5209], ["Ga", 0.6648, 0.6669, 0.5212], ["Ga", 0.8347, 0.0019, 0.5208], ["Ga", 0.6691, 0.1691, 0.5205], ["Ga", 0.8332, 0.5008, 0.5197], ["Ga", 0.0007, 0.8354, 0.5213], ["Ga", 0.0001, 0.3328, 0.5209], ["N", 0.0, 0.5, 0.5078], ["N", 0.1667, 0.8333, 0.5078], ["N", 0.0, 0.0, 0.5078], ["N", 0.1667, 0.3333, 0.5078], ["N", 0.3333, 0.6667, 0.5078], ["N", 0.3333, 0.1667, 0.5078], ["N", 0.5, 0.5, 0.5078], ["N", 0.6667, 0.8333, 0.5078], ["N", 0.5, 0.0, 0.5078], ["N", 0.6667, 0.3333, 0.5078], ["N", 0.8333, 0.6667, 0.5078], ["N", 0.8333, 0.1667, 0.5078], ["Ga", 0.0, 0.5, 0.4678], ["Ga", 0.1667, 0.8333, 0.4678], ["Ga", 0.0, 0.0, 0.4678], ["Ga", 0.1667, 0.3333, 0.4678], ["Ga", 0.3333, 0.6667, 0.4678], ["Ga", 0.3333, 0.1667, 0.4678], ["Ga", 0.5, 0.5, 0.4678], ["Ga", 0.6667, 0.8333, 0.4678], ["Ga", 0.5, 0.0, 0.4678], ["Ga", 0.6667, 0.3333, 0.4678], ["Ga", 0.8333, 0.6667, 0.4678], ["Ga", 0.8333, 0.1667, 0.4678], ["N", 0.1667, 0.6667, 0.4547], ["N", 0.3333, 1.0, 0.4547], ["N", 0.1667, 0.1667, 0.4547], ["N", 0.3333, 0.5, 0.4547], ["N", 0.5, 0.8333, 0.4547], ["N", 0.5, 0.3333, 0.4547], ["N", 0.6667, 0.6667, 0.4547], ["N", 0.8333, 1.0, 0.4547], ["N", 0.6667, 0.1667, 0.4547], ["N", 0.8333, 0.5, 0.4547], ["N", 0.0, 0.8333, 0.4547], ["N", 1.0, 0.3333, 0.4547], ["Ga", 0.1667, 0.6667, 0.4146], ["Ga", 0.3333, 1.0, 0.4146], ["Ga", 0.1667, 0.1667, 0.4146], ["Ga", 0.3333, 0.5, 0.4146], ["Ga", 0.5, 0.8333, 0.4146], ["Ga", 0.5, 0.3333, 0.4146], ["Ga", 0.6667, 0.6667, 0.4146], ["Ga", 0.8333, 1.0, 0.4146], ["Ga", 0.6667, 0.1667, 0.4146], ["Ga", 0.8333, 0.5, 0.4146], ["Ga", 0.0, 0.8333, 0.4146], ["Ga", 1.0, 0.3333, 0.4146], ["N", 0.0, 0.5, 0.4015], ["N", 0.1667, 0.8333, 0.4015], ["N", 0.0, 0.0, 0.4015], ["N", 0.1667, 0.3333, 0.4015], ["N", 0.3333, 0.6667, 0.4015], ["N", 0.3333, 0.1667, 0.4015], ["N", 0.5, 0.5, 0.4015], ["N", 0.6667, 0.8333, 0.4015], ["N", 0.5, 0.0, 0.4015], ["N", 0.6667, 0.3333, 0.4015], ["N", 0.8333, 0.6667, 0.4015], ["N", 0.8333, 0.1667, 0.4015], ["Ga", 0.0, 0.5, 0.3615], ["Ga", 0.1667, 0.8333, 0.3615], ["Ga", 0.0, 0.0, 0.3615], ["Ga", 0.1667, 0.3333, 0.3615], ["Ga", 0.3333, 0.6667, 0.3615], ["Ga", 0.3333, 0.1667, 0.3615], ["Ga", 0.5, 0.5, 0.3615], ["Ga", 0.6667, 0.8333, 0.3615], ["Ga", 0.5, 0.0, 0.3615], ["Ga", 0.6667, 0.3333, 0.3615], ["Ga", 0.8333, 0.6667, 0.3615], ["Ga", 0.8333, 0.1667, 0.3615], ["N", 0.1667, 0.6667, 0.3484], ["N", 0.3333, 1.0, 0.3484], ["N", 0.1667, 0.1667, 0.3484], ["N", 0.3333, 0.5, 0.3484], ["N", 0.5, 0.8333, 0.3484], ["N", 0.5, 0.3333, 0.3484], ["N", 0.6667, 0.6667, 0.3484], ["N", 0.8333, 1.0, 0.3484], ["N", 0.6667, 0.1667, 0.3484], ["N", 0.8333, 0.5, 0.3484], ["N", 0.0, 0.8333, 0.3484], ["N", 1.0, 0.3333, 0.3484], ["H", 0.3333, 1.0, 0.3275], ["H", 0.1667, 0.1667, 0.3275], ["H", 0.3333, 0.5, 0.3275], ["H", 0.5, 0.8333, 0.3275], ["H", 0.6667, 0.6667, 0.3275], ["H", 0.6667, 0.1667, 0.3275], ["H", 0.8333, 0.5, 0.3275], ["H", 0.0, 0.8333, 0.3275], ["H", 1.0, 0.3333, 0.3275], ["Ga", 0.0138, 0.5011, 0.9973], ["Ga", 0.1562, 0.8281, 0.0], ["Ga", 0.9907, 0.9893, 0.0028], ["Ga", 0.1663, 0.3302, 0.9995], ["Ga", 0.3436, 0.6616, 0.998], ["Ga", 0.3417, 0.1626, 0.0008], ["Ga", 0.5021, 0.4936, 0.0], ["Ga", 0.6894, 0.838, 0.0013], ["Ga", 0.5039, 0.9994, 0.998], ["Ga", 0.6754, 0.3501, 0.0016], ["Ga", 0.8638, 0.6729, 0.9945], ["Ga", 0.8358, 0.1648, 0.9989], ["N", 0.1794, 0.667, 0.0121], ["N", 0.3341, 0.9908, 0.0116], ["N", 0.1678, 0.1606, 0.0106], ["N", 0.3366, 0.4944, 0.0139], ["N", 0.5124, 0.8354, 0.0097], ["N", 0.5023, 0.3318, 0.0147], ["N", 0.6757, 0.663, 0.0101], ["N", 0.8366, 0.008, 0.0164], ["N", 0.667, 0.1712, 0.0105], ["N", 0.8513, 0.5052, 0.0128], ["N", 0.9992, 0.8353, 0.0167], ["N", 0.0002, 0.3309, 0.0122], ["Ga", 0.1681, 0.6659, 0.0521], ["Ga", 0.3328, 0.9976, 0.0526], ["Ga", 0.1666, 0.1661, 0.0525], ["Ga", 0.3338, 0.4995, 0.0531], ["Ga", 0.5011, 0.8331, 0.0521], ["Ga", 0.5004, 0.3338, 0.0539], ["Ga", 0.6689, 0.6656, 0.0518], ["Ga", 0.8337, 0.0014, 0.0548], ["Ga", 0.667, 0.1673, 0.0522], ["Ga", 0.8375, 0.5028, 0.0525], ["Ga", 0.9992, 0.8326, 0.0546], ["Ga", 0.9997, 0.3337, 0.0524], ["N", 0.0, 0.5, 0.0662], ["N", 0.1667, 0.8333, 0.0662], ["N", 0.0, 0.0, 0.0662], ["N", 0.1667, 0.3333, 0.0662], ["N", 0.3333, 0.6667, 0.0662], ["N", 0.3333, 0.1667, 0.0662], ["N", 0.5, 0.5, 0.0662], ["N", 0.6667, 0.8333, 0.0662], ["N", 0.5, 0.0, 0.0662], ["N", 0.6667, 0.3333, 0.0662], ["N", 0.8333, 0.6667, 0.0662], ["N", 0.8333, 0.1667, 0.0662], ["Ga", 0.0, 0.5, 0.1063], ["Ga", 0.1667, 0.8333, 0.1063], ["Ga", 0.0, 0.0, 0.1063], ["Ga", 0.1667, 0.3333, 0.1063], ["Ga", 0.3333, 0.6667, 0.1063], ["Ga", 0.3333, 0.1667, 0.1063], ["Ga", 0.5, 0.5, 0.1063], ["Ga", 0.6667, 0.8333, 0.1063], ["Ga", 0.5, 0.0, 0.1063], ["Ga", 0.6667, 0.3333, 0.1063], ["Ga", 0.8333, 0.6667, 0.1063], ["Ga", 0.8333, 0.1667, 0.1063], ["N", 0.1667, 0.6667, 0.1194], ["N", 0.3333, 1.0, 0.1194], ["N", 0.1667, 0.1667, 0.1194], ["N", 0.3333, 0.5, 0.1194], ["N", 0.5, 0.8333, 0.1194], ["N", 0.5, 0.3333, 0.1194], ["N", 0.6667, 0.6667, 0.1194], ["N", 0.8333, 1.0, 0.1194], ["N", 0.6667, 0.1667, 0.1194], ["N", 0.8333, 0.5, 0.1194], ["N", 0.0, 0.8333, 0.1194], ["N", 1.0, 0.3333, 0.1194], ["Ga", 0.1667, 0.6667, 0.1594], ["Ga", 0.3333, 1.0, 0.1594], ["Ga", 0.1667, 0.1667, 0.1594], ["Ga", 0.3333, 0.5, 0.1594], ["Ga", 0.5, 0.8333, 0.1594], ["Ga", 0.5, 0.3333, 0.1594], ["Ga", 0.6667, 0.6667, 0.1594], ["Ga", 0.8333, 1.0, 0.1594], ["Ga", 0.6667, 0.1667, 0.1594], ["Ga", 0.8333, 0.5, 0.1594], ["Ga", 0.0, 0.8333, 0.1594], ["Ga", 1.0, 0.3333, 0.1594], ["N", 0.0, 0.5, 0.1725], ["N", 0.1667, 0.8333, 0.1725], ["N", 0.0, 0.0, 0.1725], ["N", 0.1667, 0.3333, 0.1725], ["N", 0.3333, 0.6667, 0.1725], ["N", 0.3333, 0.1667, 0.1725], ["N", 0.5, 0.5, 0.1725], ["N", 0.6667, 0.8333, 0.1725], ["N", 0.5, 0.0, 0.1725], ["N", 0.6667, 0.3333, 0.1725], ["N", 0.8333, 0.6667, 0.1725], ["N", 0.8333, 0.1667, 0.1725], ["Ga", 0.0, 0.5, 0.2125], ["Ga", 0.1667, 0.8333, 0.2125], ["Ga", 0.0, 0.0, 0.2125], ["Ga", 0.1667, 0.3333, 0.2125], ["Ga", 0.3333, 0.6667, 0.2125], ["Ga", 0.3333, 0.1667, 0.2125], ["Ga", 0.5, 0.5, 0.2125], ["Ga", 0.6667, 0.8333, 0.2125], ["Ga", 0.5, 0.0, 0.2125], ["Ga", 0.6667, 0.3333, 0.2125], ["Ga", 0.8333, 0.6667, 0.2125], ["Ga", 0.8333, 0.1667, 0.2125], ["N", 0.1667, 0.6667, 0.2256], ["N", 0.3333, 1.0, 0.2256], ["N", 0.1667, 0.1667, 0.2256], ["N", 0.3333, 0.5, 0.2256], ["N", 0.5, 0.8333, 0.2256], ["N", 0.5, 0.3333, 0.2256], ["N", 0.6667, 0.6667, 0.2256], ["N", 0.8333, 1.0, 0.2256], ["N", 0.6667, 0.1667, 0.2256], ["N", 0.8333, 0.5, 0.2256], ["N", 0.0, 0.8333, 0.2256], ["N", 1.0, 0.3333, 0.2256], ["H", 0.3333, 1.0, 0.2465], ["H", 0.1667, 0.1667, 0.2465], ["H", 0.3333, 0.5, 0.2465], ["H", 0.5, 0.8333, 0.2465], ["H", 0.6667, 0.6667, 0.2465], ["H", 0.6667, 0.1667, 0.2465], ["H", 0.8333, 0.5, 0.2465], ["H", 0.0, 0.8333, 0.2465], ["H", 1.0, 0.3333, 0.2465], ["Si", 0.0056, 0.4007, 0.8682], ["O", 0.362, 0.124, 0.7778], ["O", 0.2761, 0.1869, 0.9229], ["O", 0.8919, 0.6571, 0.8765], ["O", 0.9373, 0.6415, 0.6971], ["Si", 0.4002, 0.2718, 0.944], ["N", 0.9102, 0.3012, 0.7219], ["O", 0.1214, 0.9928, 0.6403], ["N", 0.9043, 0.2197, 0.8636], ["O", 0.8162, 0.3547, 0.7698], ["O", 0.1709, 0.3819, 0.7286], ["Si", 0.8699, 0.2569, 0.7554], ["Si", 0.1362, 0.3447, 0.7978], ["O", 0.4846, 0.3997, 0.6833], ["O", 0.7926, 0.856, 0.7448], ["N", 0.3581, 0.5299, 0.6567], ["O", 0.4276, 0.6757, 0.6057], ["O", 0.7948, 0.358, 0.8227], ["Si", 0.4814, 0.4003, 0.8419], ["O", 0.8842, 0.8658, 0.7882], ["Si", 0.6964, 0.1342, 0.9431], ["N", 0.6277, 0.6786, 0.8892], ["O", 0.1635, 0.4408, 0.8751], ["O", 0.7553, 0.9004, 0.9236], ["O", 0.043, 0.5262, 0.9588], ["O", 0.7987, 0.6705, 0.609], ["O", 0.756, 0.5327, 0.7932], ["Si", 0.2457, 0.364, 0.8864], ["O", 0.2778, 0.2614, 0.6486], ["O", 0.616, 0.7836, 0.6442], ["Al", 0.5491, 0.0557, 0.7307], ["Si", 0.1867, 0.4882, 0.6612], ["O", 0.2858, 0.2322, 0.7343], ["O", 0.6446, 0.4646, 0.854], ["Si", 0.4475, 0.4661, 0.7823], ["N", 0.3525, 0.9546, 0.9091], ["O", 0.7041, 0.3936, 0.6141], ["N", 0.3273, 0.4537, 0.9158], ["O", 0.7967, 0.5728, 0.7415], ["O", 0.8538, 0.895, 0.972], ["N", 0.8586, 0.2498, 0.6134], ["Si", 0.0685, 0.4461, 0.7204], ["O", 0.8128, 0.5371, 0.9239], ["O", 0.0149, 0.8138, 0.7421], ["O", 0.7058, 0.1105, 0.7533], ["Si", 0.9579, 0.6522, 0.7305], ["Al", 0.5441, 0.2905, 0.6953], ["O", 0.2296, 0.7518, 0.82], ["Si", 0.8548, 0.3931, 0.6246], ["N", 0.2707, 0.3544, 0.7782], ["O", 0.1971, 0.5092, 0.8048], ["O", 0.4595, 0.9401, 0.7566], ["Si", 0.8588, 0.9977, 0.9473], ["O", 0.4643, 0.4768, 0.8157], ["Si", 0.9535, 0.912, 0.7547], ["O", 0.6828, 0.9506, 0.8756], ["O", 0.6874, 0.4814, 0.9714], ["Si", 0.1599, 0.2578, 0.7505], ["N", 0.3948, 0.3954, 0.8696], ["O", 0.5121, 0.1832, 0.6671], ["Si", 0.4085, 0.2282, 0.7512], ["N", 0.5237, 0.3855, 0.7636], ["Si", 0.6967, 0.5395, 0.6273], ["N", 0.9786, 0.5364, 0.6075], ["Si", 0.1943, 0.8729, 0.898], ["O", 0.4924, 0.8112, 0.915], ["O", 0.2815, 0.7784, 0.9513], ["Si", 0.4101, 0.4086, 0.6568], ["O", 0.0949, 0.9419, 0.901], ["O", 0.8467, 0.0479, 0.645], ["O", 0.0367, 0.513, 0.8442], ["O", 0.0839, 0.7022, 0.9144], ["O", 0.4971, 0.2646, 0.8266], ["Al", 0.6638, 0.3119, 0.8452], ["O", 0.1971, 0.6062, 0.6397], ["Si", 0.9285, 0.5847, 0.9002], ["Si", 0.6994, 0.8057, 0.7741], ["O", 0.9512, 0.01, 0.8387], ["O", 0.3831, 0.6205, 0.963], ["N", 0.5244, 0.504, 0.6246], ["Si", 0.1205, 0.093, 0.91], ["Si", 0.0179, 0.162, 0.853], ["O", 0.1097, 0.2653, 0.8274], ["Si", 0.1211, 0.5881, 0.8169], ["O", 0.4107, 0.1699, 0.9653], ["N", 0.5968, 0.6288, 0.7707], ["Si", 0.1978, 0.1463, 0.6258], ["N", 0.0111, 0.2639, 0.7724], ["Si", 0.6934, 0.4198, 0.9422], ["O", 0.1571, 0.3537, 0.9623], ["Si", 0.1918, 0.8596, 0.8348], ["Si", 0.9169, 0.8682, 0.8226], ["Si", 0.095, 0.6558, 0.628], ["O", 0.7785, 0.7435, 0.8347], ["O", 0.7204, 0.3897, 0.6991], ["O", 0.0549, 0.7348, 0.6513], ["O", 0.7266, 0.1383, 0.9111], ["Si", 0.586, 0.9943, 0.7788], ["O", 0.0517, 0.8486, 0.8221], ["Si", 0.8437, 0.4525, 0.7961], ["Si", 0.4805, 0.6395, 0.6335], ["O", 0.4064, 0.401, 0.9628], ["Al", 0.4968, 0.5054, 0.8999], ["O", 0.7028, 0.2821, 0.9494], ["O", 0.5792, 0.0046, 0.6455], ["O", 0.0572, 0.5812, 0.7347], ["O", 0.8822, 0.4346, 0.6566], ["Al", 0.7418, 0.6539, 0.8651], ["N", 0.8127, 0.112, 0.9611], ["O", 0.9306, 0.4449, 0.8915], ["O", 0.5356, 0.0029, 0.9531], ["N", 0.123, 0.1865, 0.8816], ["O", 0.1954, 0.8175, 0.612], ["O", 0.3128, 0.1439, 0.6063], ["O", 0.0733, 0.33, 0.6497], ["Si", 0.96, 0.1995, 0.6314], ["O", 0.0126, 0.0779, 0.9336], ["O", 0.6416, 0.1761, 0.8649], ["N", 0.0354, 0.7627, 0.9684], ["Si", 0.8256, 0.5092, 0.6795], ["O", 0.1778, 0.8244, 0.8665], ["O", 0.0565, 0.0751, 0.751], ["O", 0.5595, 0.092, 0.8011], ["N", 0.6428, 0.8947, 0.79], ["Si", 0.3049, 0.4668, 0.9498], ["Si", 0.431, 0.119, 0.8068], ["O", 0.3154, 0.0127, 0.8272], ["O", 0.7455, 0.5617, 0.6583], ["O", 0.4909, 0.1856, 0.727], ["Si", 0.6816, 0.9489, 0.6359], ["Si", 0.6811, 0.5337, 0.7649], ["O", 0.6768, 0.9551, 0.6025], ["Si", 0.6348, 0.83, 0.9003], ["O", 0.1354, 0.5121, 0.69], ["O", 0.5267, 0.9924, 0.6979], ["Si", 0.4124, 0.8836, 0.9307], ["Si", 0.1086, 0.6882, 0.9505], ["O", 0.5447, 0.3734, 0.9243], ["O", 0.3225, 0.9302, 0.6596], ["Si", 0.7359, 0.1182, 0.8782], ["Si", 0.4885, 0.0294, 0.6689], ["O", 0.005, 0.5743, 0.7952], ["Si", 0.1823, 0.8896, 0.6441], ["N", 0.0701, 0.1687, 0.6079]]}, "structure_after_r2scan": {"lattice_angstrom": [[9.567, 5.524, 0.0], [-9.567, 5.524, 0.0], [0.0, 0.0, 48.878]], "sites_fractional": [["Ga", 0.9984, 0.5038, 0.572], ["Ga", 0.1688, 0.8349, 0.5743], ["Ga", 0.0026, 0.0176, 0.5752], ["Ga", 0.1525, 0.3164, 0.574], ["Ga", 0.3368, 0.6642, 0.5739], ["Ga", 0.3327, 0.1663, 0.5711], ["Ga", 0.4942, 0.5018, 0.5771], ["Ga", 0.6656, 0.8434, 0.5735], ["Ga", 0.5021, 0.9977, 0.5703], ["Ga", 0.6671, 0.3425, 0.5737], ["Ga", 0.8294, 0.67, 0.5738], ["Ga", 0.8268, 0.171, 0.5772], ["N", 0.1712, 0.6696, 0.5613], ["N", 0.3347, 0.9982, 0.5607], ["N", 0.1685, 0.1662, 0.5582], ["N", 0.3242, 0.4887, 0.5627], ["N", 0.496, 0.8316, 0.559], ["N", 0.5003, 0.3393, 0.5623], ["N", 0.6581, 0.6701, 0.562], ["N", 0.8362, 0.0099, 0.5609], ["N", 0.6635, 0.1722, 0.5621], ["N", 0.8295, 0.5044, 0.5593], ["N", 0.0013, 0.8414, 0.5639], ["N", 0.9969, 0.334, 0.5611], ["Ga", 0.1678, 0.6671, 0.521], ["Ga", 0.3329, 0.999, 0.5203], ["Ga", 0.166, 0.1666, 0.5195], ["Ga", 0.3321, 0.4974, 0.5216], ["Ga", 0.4995, 0.8324, 0.5197], ["Ga", 0.5008, 0.3354, 0.5211], ["Ga", 0.6646, 0.6668, 0.5215], ["Ga", 0.8345, 0.0019, 0.5212], ["Ga", 0.668, 0.1683, 0.5209], ["Ga", 0.8327, 0.5007, 0.5201], ["Ga", 0.0001, 0.8352, 0.5219], ["Ga", 0.9998, 0.3329, 0.5211], ["N", 0.0, 0.5, 0.5078], ["N", 0.1667, 0.8333, 0.5078], ["N", 0.0, 0.0, 0.5078], ["N", 0.1667, 0.3333, 0.5078], ["N", 0.3333, 0.6667, 0.5078], ["N", 0.3333, 0.1667, 0.5078], ["N", 0.5, 0.5, 0.5078], ["N", 0.6667, 0.8333, 0.5078], ["N", 0.5, 0.0, 0.5078], ["N", 0.6667, 0.3333, 0.5078], ["N", 0.8333, 0.6667, 0.5078], ["N", 0.8333, 0.1667, 0.5078], ["Ga", 0.0, 0.5, 0.4678], ["Ga", 0.1667, 0.8333, 0.4678], ["Ga", 0.0, 0.0, 0.4678], ["Ga", 0.1667, 0.3333, 0.4678], ["Ga", 0.3333, 0.6667, 0.4678], ["Ga", 0.3333, 0.1667, 0.4678], ["Ga", 0.5, 0.5, 0.4678], ["Ga", 0.6667, 0.8333, 0.4678], ["Ga", 0.5, 0.0, 0.4678], ["Ga", 0.6667, 0.3333, 0.4678], ["Ga", 0.8333, 0.6667, 0.4678], ["Ga", 0.8333, 0.1667, 0.4678], ["N", 0.1667, 0.6667, 0.4547], ["N", 0.3333, 1.0, 0.4547], ["N", 0.1667, 0.1667, 0.4547], ["N", 0.3333, 0.5, 0.4547], ["N", 0.5, 0.8333, 0.4547], ["N", 0.5, 0.3333, 0.4547], ["N", 0.6667, 0.6667, 0.4547], ["N", 0.8333, 1.0, 0.4547], ["N", 0.6667, 0.1667, 0.4547], ["N", 0.8333, 0.5, 0.4547], ["N", 0.0, 0.8333, 0.4547], ["N", 1.0, 0.3333, 0.4547], ["Ga", 0.1667, 0.6667, 0.4146], ["Ga", 0.3333, 1.0, 0.4146], ["Ga", 0.1667, 0.1667, 0.4146], ["Ga", 0.3333, 0.5, 0.4146], ["Ga", 0.5, 0.8333, 0.4146], ["Ga", 0.5, 0.3333, 0.4146], ["Ga", 0.6667, 0.6667, 0.4146], ["Ga", 0.8333, 1.0, 0.4146], ["Ga", 0.6667, 0.1667, 0.4146], ["Ga", 0.8333, 0.5, 0.4146], ["Ga", 0.0, 0.8333, 0.4146], ["Ga", 1.0, 0.3333, 0.4146], ["N", 0.0, 0.5, 0.4015], ["N", 0.1667, 0.8333, 0.4015], ["N", 0.0, 0.0, 0.4015], ["N", 0.1667, 0.3333, 0.4015], ["N", 0.3333, 0.6667, 0.4015], ["N", 0.3333, 0.1667, 0.4015], ["N", 0.5, 0.5, 0.4015], ["N", 0.6667, 0.8333, 0.4015], ["N", 0.5, 0.0, 0.4015], ["N", 0.6667, 0.3333, 0.4015], ["N", 0.8333, 0.6667, 0.4015], ["N", 0.8333, 0.1667, 0.4015], ["Ga", 0.0, 0.5, 0.3615], ["Ga", 0.1667, 0.8333, 0.3615], ["Ga", 0.0, 0.0, 0.3615], ["Ga", 0.1667, 0.3333, 0.3615], ["Ga", 0.3333, 0.6667, 0.3615], ["Ga", 0.3333, 0.1667, 0.3615], ["Ga", 0.5, 0.5, 0.3615], ["Ga", 0.6667, 0.8333, 0.3615], ["Ga", 0.5, 0.0, 0.3615], ["Ga", 0.6667, 0.3333, 0.3615], ["Ga", 0.8333, 0.6667, 0.3615], ["Ga", 0.8333, 0.1667, 0.3615], ["N", 0.1667, 0.6667, 0.3484], ["N", 0.3333, 1.0, 0.3484], ["N", 0.1667, 0.1667, 0.3484], ["N", 0.3333, 0.5, 0.3484], ["N", 0.5, 0.8333, 0.3484], ["N", 0.5, 0.3333, 0.3484], ["N", 0.6667, 0.6667, 0.3484], ["N", 0.8333, 1.0, 0.3484], ["N", 0.6667, 0.1667, 0.3484], ["N", 0.8333, 0.5, 0.3484], ["N", 0.0, 0.8333, 0.3484], ["N", 1.0, 0.3333, 0.3484], ["H", 0.3333, 1.0, 0.3275], ["H", 0.1667, 0.1667, 0.3275], ["H", 0.3333, 0.5, 0.3275], ["H", 0.5, 0.8333, 0.3275], ["H", 0.6667, 0.6667, 0.3275], ["H", 0.6667, 0.1667, 0.3275], ["H", 0.8333, 0.5, 0.3275], ["H", 0.0, 0.8333, 0.3275], ["H", 1.0, 0.3333, 0.3275], ["Ga", 0.0093, 0.4993, 0.9979], ["Ga", 0.1528, 0.8258, 0.0002], ["Ga", 0.9875, 0.9889, 0.003], ["Ga", 0.164, 0.3304, 0.0003], ["Ga", 0.3407, 0.6598, 0.9981], ["Ga", 0.3379, 0.1614, 0.001], ["Ga", 0.5009, 0.4909, 0.9994], ["Ga", 0.6868, 0.8374, 0.0011], ["Ga", 0.4998, 0.9973, 0.9978], ["Ga", 0.6706, 0.347, 0.0016], ["Ga", 0.8604, 0.6738, 0.9953], ["Ga", 0.8318, 0.1632, 0.9992], ["N", 0.1765, 0.6652, 0.0124], ["N", 0.331, 0.9893, 0.0119], ["N", 0.1649, 0.16, 0.0109], ["N", 0.336, 0.4938, 0.014], ["N", 0.5096, 0.8341, 0.0099], ["N", 0.4983, 0.3291, 0.0151], ["N", 0.6738, 0.6623, 0.0104], ["N", 0.8341, 0.0074, 0.0167], ["N", 0.6634, 0.1694, 0.0108], ["N", 0.8465, 0.5036, 0.0129], ["N", 0.9978, 0.8363, 0.0171], ["N", 0.9967, 0.3296, 0.0128], ["Ga", 0.1678, 0.6657, 0.0521], ["Ga", 0.3325, 0.9974, 0.0525], ["Ga", 0.1662, 0.1659, 0.0524], ["Ga", 0.3339, 0.4995, 0.053], ["Ga", 0.5009, 0.833, 0.0518], ["Ga", 0.4998, 0.3336, 0.0539], ["Ga", 0.6685, 0.6653, 0.0516], ["Ga", 0.8335, 0.0013, 0.0549], ["Ga", 0.6663, 0.1669, 0.0521], ["Ga", 0.8367, 0.5023, 0.0525], ["Ga", 0.9991, 0.8329, 0.0548], ["Ga", 0.9989, 0.3334, 0.0526], ["N", 0.0, 0.5, 0.0662], ["N", 0.1667, 0.8333, 0.0662], ["N", 0.0, 0.0, 0.0662], ["N", 0.1667, 0.3333, 0.0662], ["N", 0.3333, 0.6667, 0.0662], ["N", 0.3333, 0.1667, 0.0662], ["N", 0.5, 0.5, 0.0662], ["N", 0.6667, 0.8333, 0.0662], ["N", 0.5, 0.0, 0.0662], ["N", 0.6667, 0.3333, 0.0662], ["N", 0.8333, 0.6667, 0.0662], ["N", 0.8333, 0.1667, 0.0662], ["Ga", 0.0, 0.5, 0.1063], ["Ga", 0.1667, 0.8333, 0.1063], ["Ga", 0.0, 0.0, 0.1063], ["Ga", 0.1667, 0.3333, 0.1063], ["Ga", 0.3333, 0.6667, 0.1063], ["Ga", 0.3333, 0.1667, 0.1063], ["Ga", 0.5, 0.5, 0.1063], ["Ga", 0.6667, 0.8333, 0.1063], ["Ga", 0.5, 0.0, 0.1063], ["Ga", 0.6667, 0.3333, 0.1063], ["Ga", 0.8333, 0.6667, 0.1063], ["Ga", 0.8333, 0.1667, 0.1063], ["N", 0.1667, 0.6667, 0.1194], ["N", 0.3333, 1.0, 0.1194], ["N", 0.1667, 0.1667, 0.1194], ["N", 0.3333, 0.5, 0.1194], ["N", 0.5, 0.8333, 0.1194], ["N", 0.5, 0.3333, 0.1194], ["N", 0.6667, 0.6667, 0.1194], ["N", 0.8333, 1.0, 0.1194], ["N", 0.6667, 0.1667, 0.1194], ["N", 0.8333, 0.5, 0.1194], ["N", 0.0, 0.8333, 0.1194], ["N", 1.0, 0.3333, 0.1194], ["Ga", 0.1667, 0.6667, 0.1594], ["Ga", 0.3333, 1.0, 0.1594], ["Ga", 0.1667, 0.1667, 0.1594], ["Ga", 0.3333, 0.5, 0.1594], ["Ga", 0.5, 0.8333, 0.1594], ["Ga", 0.5, 0.3333, 0.1594], ["Ga", 0.6667, 0.6667, 0.1594], ["Ga", 0.8333, 1.0, 0.1594], ["Ga", 0.6667, 0.1667, 0.1594], ["Ga", 0.8333, 0.5, 0.1594], ["Ga", 0.0, 0.8333, 0.1594], ["Ga", 1.0, 0.3333, 0.1594], ["N", 0.0, 0.5, 0.1725], ["N", 0.1667, 0.8333, 0.1725], ["N", 0.0, 0.0, 0.1725], ["N", 0.1667, 0.3333, 0.1725], ["N", 0.3333, 0.6667, 0.1725], ["N", 0.3333, 0.1667, 0.1725], ["N", 0.5, 0.5, 0.1725], ["N", 0.6667, 0.8333, 0.1725], ["N", 0.5, 0.0, 0.1725], ["N", 0.6667, 0.3333, 0.1725], ["N", 0.8333, 0.6667, 0.1725], ["N", 0.8333, 0.1667, 0.1725], ["Ga", 0.0, 0.5, 0.2125], ["Ga", 0.1667, 0.8333, 0.2125], ["Ga", 0.0, 0.0, 0.2125], ["Ga", 0.1667, 0.3333, 0.2125], ["Ga", 0.3333, 0.6667, 0.2125], ["Ga", 0.3333, 0.1667, 0.2125], ["Ga", 0.5, 0.5, 0.2125], ["Ga", 0.6667, 0.8333, 0.2125], ["Ga", 0.5, 0.0, 0.2125], ["Ga", 0.6667, 0.3333, 0.2125], ["Ga", 0.8333, 0.6667, 0.2125], ["Ga", 0.8333, 0.1667, 0.2125], ["N", 0.1667, 0.6667, 0.2256], ["N", 0.3333, 1.0, 0.2256], ["N", 0.1667, 0.1667, 0.2256], ["N", 0.3333, 0.5, 0.2256], ["N", 0.5, 0.8333, 0.2256], ["N", 0.5, 0.3333, 0.2256], ["N", 0.6667, 0.6667, 0.2256], ["N", 0.8333, 1.0, 0.2256], ["N", 0.6667, 0.1667, 0.2256], ["N", 0.8333, 0.5, 0.2256], ["N", 0.0, 0.8333, 0.2256], ["N", 1.0, 0.3333, 0.2256], ["H", 0.3333, 1.0, 0.2465], ["H", 0.1667, 0.1667, 0.2465], ["H", 0.3333, 0.5, 0.2465], ["H", 0.5, 0.8333, 0.2465], ["H", 0.6667, 0.6667, 0.2465], ["H", 0.6667, 0.1667, 0.2465], ["H", 0.8333, 0.5, 0.2465], ["H", 0.0, 0.8333, 0.2465], ["H", 1.0, 0.3333, 0.2465], ["Si", 0.9876, 0.3916, 0.8688], ["O", 0.3397, 0.1105, 0.779], ["O", 0.2591, 0.1754, 0.9239], ["O", 0.8738, 0.6496, 0.8779], ["O", 0.9179, 0.6276, 0.6983], ["Si", 0.3864, 0.2634, 0.9439], ["N", 0.8885, 0.2876, 0.7238], ["O", 0.1126, 0.985, 0.6418], ["N", 0.887, 0.2101, 0.8649], ["O", 0.7925, 0.3384, 0.7715], ["O", 0.1504, 0.368, 0.7303], ["Si", 0.8488, 0.2427, 0.757], ["Si", 0.1147, 0.3317, 0.7987], ["O", 0.4678, 0.3885, 0.6846], ["O", 0.7698, 0.8418, 0.746], ["N", 0.3439, 0.5192, 0.6582], ["O", 0.4103, 0.6682, 0.6076], ["O", 0.779, 0.349, 0.8244], ["Si", 0.4624, 0.3876, 0.8424], ["O", 0.8651, 0.8547, 0.7893], ["Si", 0.6839, 0.127, 0.9436], ["N", 0.6126, 0.6685, 0.8906], ["O", 0.144, 0.4309, 0.8771], ["O", 0.7365, 0.8885, 0.9251], ["O", 0.031, 0.5214, 0.9597], ["O", 0.7868, 0.6624, 0.6098], ["O", 0.7332, 0.5182, 0.7945], ["Si", 0.2277, 0.3537, 0.8868], ["O", 0.2667, 0.2518, 0.6495], ["O", 0.6004, 0.7736, 0.6461], ["Al", 0.5299, 0.0427, 0.7319], ["Si", 0.1717, 0.4761, 0.6629], ["O", 0.2632, 0.2155, 0.7358], ["O", 0.625, 0.4518, 0.8553], ["Si", 0.4255, 0.452, 0.7832], ["N", 0.3352, 0.9478, 0.9111], ["O", 0.6936, 0.3863, 0.6146], ["N", 0.3124, 0.4422, 0.9164], ["O", 0.7759, 0.5576, 0.7428], ["O", 0.8452, 0.891, 0.9727], ["N", 0.8492, 0.2418, 0.6141], ["Si", 0.0469, 0.4302, 0.7218], ["O", 0.8032, 0.531, 0.9258], ["O", 0.9925, 0.7982, 0.7439], ["O", 0.6843, 0.0959, 0.755], ["Si", 0.937, 0.6375, 0.7318], ["Al", 0.5256, 0.2773, 0.6963], ["O", 0.2099, 0.7419, 0.8202], ["Si", 0.8437, 0.3846, 0.6253], ["N", 0.2491, 0.3392, 0.7797], ["O", 0.1761, 0.4964, 0.8057], ["O", 0.438, 0.9263, 0.7576], ["Si", 0.8453, 0.9898, 0.9475], ["O", 0.4429, 0.4634, 0.8167], ["Si", 0.9307, 0.8976, 0.7559], ["O", 0.668, 0.9412, 0.8768], ["O", 0.6691, 0.4708, 0.972], ["Si", 0.1381, 0.2427, 0.7518], ["N", 0.3765, 0.3831, 0.8704], ["O", 0.4935, 0.1703, 0.6681], ["Si", 0.3877, 0.214, 0.7522], ["N", 0.502, 0.3712, 0.7648], ["Si", 0.684, 0.5313, 0.6281], ["N", 0.9683, 0.5284, 0.6085], ["Si", 0.18, 0.8644, 0.8985], ["O", 0.4773, 0.8023, 0.916], ["O", 0.2696, 0.7701, 0.9526], ["Si", 0.398, 0.3996, 0.6576], ["O", 0.0785, 0.9308, 0.9021], ["O", 0.8341, 0.0391, 0.6463], ["O", 0.0225, 0.5077, 0.8454], ["O", 0.0694, 0.6937, 0.9153], ["O", 0.4773, 0.2512, 0.8277], ["Al", 0.6437, 0.2991, 0.8458], ["O", 0.1813, 0.595, 0.6418], ["Si", 0.9129, 0.5765, 0.9009], ["Si", 0.675, 0.7918, 0.7749], ["O", 0.9311, 0.9976, 0.8402], ["O", 0.3781, 0.6145, 0.9635], ["N", 0.5124, 0.4969, 0.6262], ["Si", 0.1052, 0.0831, 0.9102], ["Si", 0.9994, 0.1515, 0.8537], ["O", 0.0922, 0.2566, 0.8288], ["Si", 0.1017, 0.5776, 0.8172], ["O", 0.4019, 0.1657, 0.9657], ["N", 0.5756, 0.6148, 0.7724], ["Si", 0.1876, 0.1371, 0.6267], ["N", 0.9893, 0.2495, 0.7741], ["Si", 0.6789, 0.4113, 0.9427], ["O", 0.147, 0.3534, 0.9637], ["Si", 0.1712, 0.8471, 0.8356], ["Si", 0.8956, 0.8568, 0.8234], ["Si", 0.0835, 0.6468, 0.6292], ["O", 0.7566, 0.7324, 0.8355], ["O", 0.7023, 0.3749, 0.6995], ["O", 0.0427, 0.7259, 0.6523], ["O", 0.7101, 0.1287, 0.9117], ["Si", 0.5643, 0.9796, 0.7799], ["O", 0.0283, 0.8337, 0.8243], ["Si", 0.8225, 0.4396, 0.7972], ["Si", 0.465, 0.6303, 0.6348], ["O", 0.3915, 0.3905, 0.9634], ["Al", 0.4799, 0.495, 0.8998], ["O", 0.6913, 0.2753, 0.9507], ["O", 0.5684, 0.9967, 0.6465], ["O", 0.0355, 0.5655, 0.7362], ["O", 0.868, 0.4243, 0.6574], ["Al", 0.7232, 0.6426, 0.8656], ["N", 0.7994, 0.1036, 0.9619], ["O", 0.9127, 0.4355, 0.8924], ["O", 0.5233, 0.9959, 0.954], ["N", 0.1054, 0.176, 0.8824], ["O", 0.1848, 0.8095, 0.6132], ["O", 0.3014, 0.1336, 0.6071], ["O", 0.0593, 0.3169, 0.6515], ["Si", 0.9483, 0.1892, 0.6323], ["O", 0.9989, 0.0702, 0.9341], ["O", 0.6217, 0.1649, 0.8661], ["N", 0.0267, 0.7579, 0.9696], ["Si", 0.8084, 0.4958, 0.6804], ["O", 0.1628, 0.8119, 0.8674], ["O", 0.0322, 0.0608, 0.7521], ["O", 0.5351, 0.0743, 0.8027], ["N", 0.6217, 0.8813, 0.7918], ["Si", 0.2944, 0.4606, 0.9501], ["Si", 0.4086, 0.1047, 0.8078], ["O", 0.2926, 0.0032, 0.8289], ["O", 0.732, 0.5514, 0.659], ["O", 0.4721, 0.1731, 0.7281], ["Si", 0.669, 0.9384, 0.6371], ["Si", 0.6592, 0.5198, 0.766], ["O", 0.666, 0.9427, 0.6038], ["Si", 0.6188, 0.8196, 0.901], ["O", 0.1171, 0.4971, 0.6915], ["O", 0.5125, 0.9822, 0.699], ["Si", 0.3981, 0.8757, 0.9313], ["Si", 0.0961, 0.6823, 0.9507], ["O", 0.5317, 0.3647, 0.9246], ["O", 0.3088, 0.9155, 0.661], ["Si", 0.7188, 0.1082, 0.8786], ["Si", 0.475, 0.0185, 0.6698], ["O", 0.9833, 0.5621, 0.7961], ["Si", 0.1711, 0.88, 0.6451], ["N", 0.0594, 0.1585, 0.6091]]}, "definitions": "The barrier for holes is the channel's valence edge less the insulator's, and that for electrons is the insulator's conduction edge less the channel's. By our own rule, the glass's valence edge passes over one filled level for every 20 anions, which in oxides usually puts it 0.2 to 0.7 eV under the highest, and with nitrogen can put it further. Its conduction edge passes over up to as many empty levels that are spread over fewer than ten atoms.", "notes_on_the_results": {"why_null": "Most of this design's stacks have no gap, so charge can cross their interfaces and pin the line-up. The mean barriers are left null, as are those of each stack with no gap."}, "run_times": ["r²SCAN and HSE06 on the channel's crystal (4 atoms): 11 s on 16 vCPUs (Intel Xeon).", "melt, quench and vibrations of the glass with PET-MAD, 6 runs (119 atoms): 1,418 to 2,712 s each on 4 vCPUs (AMD EPYC, Intel Xeon).", "r²SCAN relaxation of the glass in the DFT code, 6 runs (119 atoms): 96 to 355 s each on 16 vCPUs (AMD EPYC, Intel Xeon).", "levels of the glass in the DFT code, once with HSE06 and twice with dielectric-dependent PBE0, 6 runs (119 atoms): 161 to 348 s each on 16 vCPUs (AMD EPYC, Intel Xeon).", "melt and quench of the insulator on the channel with PET-MAD, 10 runs (312 atoms): 857 to 2,342 s each on 16 vCPUs (AMD EPYC, Intel Xeon).", "r²SCAN relaxation of the stack in the DFT code, 10 runs (402 atoms): 394 to 1,782 s each on 16 vCPUs (AMD EPYC, Intel Xeon)."]}